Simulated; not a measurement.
{"formula": "BaTl2", "space_group": "P6_3/mmc", "property": "Seebeck coefficient against doping and temperature", "of": {"carriers": "electrons"}, "method": {"name": "Boltzmann equation at a constant relaxation time, on HSE06's bands with spin–orbit coupling, as our own script fitted them to its levels and r²SCAN's", "program": "The DFT code and BoltzTraP2 26.3.1", "known_error": "In our tests on five undoped semimetals at 300 K, it had the wrong sign in two, and missed the measured coefficients by 8 to 79 μV/K, while it gave another, Fe₂VAl, a false gap of about 1 eV. In later tests with the DFT code on ScAs and WSi₂, whose bands overlap by over 1 eV, it had the right signs, and missed their small coefficients by up to 7 μV/K. Our only test on a doped crystal whose bands overlap by over 0.1 eV in r²SCAN was Cu₃SbSe₄, which is really a semiconductor, and there it missed measured coefficients by up to 370 μV/K. Our checks add no k-points between the lines that a note describes, so a value can occasionally be off by several times what they show, above all where many bands cross near an edge, as in a supercell."}, "notes": ["Each mass is that of one parabolic band with as many electrons and the same conductivity or Seebeck coefficient. Those are of the electrons alone, and count the undoped crystal's own among them.", "The values without an axis are for grains of all orientations side by side.", "While one sign of carrier conducts, the coefficient depends on how the relaxation time changes with energy, and not on its length. The second set of values has scattering in proportion to the density of states, which in doped crystals missed measurements by more, nearly always falling short, and sometimes had the wrong sign. Among undoped semimetals it had the measured sign in CoSi, NbP, NbAs, TaAs and ScAs, but on r²SCAN's bands not in Fe₂VAl.", "Doping only moves the Fermi level in the static crystal's bands, which is crude at 10²¹ per cm³. Phonon drag and polarons are left out, and whether the crystal can be so doped or so heated isn't calculated."], "caution": "Some of these results are doubtful; see the notes after them.", "structure": {"cell": {"a": 5.288, "c": 8.579}, "sites": [["Ba", "2b", 0, 0, 0.25], ["Tl", "4f", "1/3", "2/3", 0.0463]], "relaxed_in": "r²SCAN", "starting_structure": "a calculated one from the Materials Project"}, "values": {"net_doping_per_cm3": [1e+18, 1e+19, 1e+20, 1e+21], "seebeck_coefficient_microvolt_per_K": {"300 K": [-12, -14, -27, -47], "600 K": [-28, -30, -45, -73], "900 K": [-37, -38, -49, -83]}, "seebeck_coefficient_with_scattering_by_density_of_states_microvolt_per_K": {"300 K": [19, 18, 13, 15], "600 K": [23, 23, 23, 9], "900 K": [23, 23, 23, 10]}, "seebeck_coefficient_by_axis_microvolt_per_K": {"a": {"300 K": [2, 1, -11, -50], "600 K": [-12, -14, -28, -72], "900 K": [-24, -25, -35, -77]}, "c": {"300 K": [null, null, -70, -42], "600 K": [-77, -79, -92, -76], "900 K": [-73, -75, -87, -96]}}, "conductivity_over_relaxation_time_1e18_per_ohm_m_s": {"300 K": [37, 37, 40, 100], "600 K": [44, 44, 47, 93], "900 K": [53, 53, 55, 90]}, "conductivity_over_relaxation_time_by_axis_1e18_per_ohm_m_s": {"a": {"300 K": [43, 43, 43, 98], "600 K": [50, 50, 51, 92], "900 K": [58, 58, 59, 90]}, "c": {"300 K": [26, 26, 33, 100], "600 K": [33, 33, 38, 95], "900 K": [41, 42, 45, 89]}}, "undoped_seebeck_coefficient_microvolt_per_K": {"300 K": -12, "600 K": -28, "900 K": -37}, "undoped_seebeck_coefficient_with_scattering_by_density_of_states_microvolt_per_K": {"300 K": 19, "600 K": 23, "900 K": 23}, "undoped_seebeck_coefficient_by_axis_microvolt_per_K": {"a": {"300 K": 2, "600 K": -12, "900 K": -24}, "c": {"300 K": null, "600 K": -77, "900 K": -73}}, "undoped_conductivity_over_relaxation_time_1e18_per_ohm_m_s": {"300 K": 37, "600 K": 44, "900 K": 53}, "undoped_conductivity_over_relaxation_time_by_axis_1e18_per_ohm_m_s": {"a": {"300 K": 43, "600 K": 50, "900 K": 58}, "c": {"300 K": 25, "600 K": 33, "900 K": 41}}, "undoped_carriers_of_each_sign_per_cm3": {"300 K": 1e+20, "600 K": 1.6e+20, "900 K": 2.4e+20}, "fermi_level_above_the_conduction_band_bottom_eV": {"300 K": [0.29, 0.29, 0.32, 0.45], "600 K": [0.27, 0.27, 0.3, 0.44], "900 K": [0.25, 0.25, 0.27, 0.41]}, "conductivity_mass_in_electron_masses": {"300 K": [0.15, 0.15, 0.16, 0.28], "600 K": [0.19, 0.19, 0.21, 0.32], "900 K": [0.25, 0.25, 0.27, 0.36]}, "seebeck_mass_in_electron_masses": {"300 K": [0.7, 0.72, 0.9, 1.6], "600 K": [0.91, 0.92, 1.0, 1.5], "900 K": [1.1, 1.1, 1.2, 1.4]}, "highest_power_factor_over_relaxation_time_1e10_W_per_m_K2_s": {"300 K": 24, "600 K": 50, "900 K": 62}, "doping_at_that_power_factor_per_cm3": {"300 K": 8e+20, "600 K": 1e+21, "900 K": 1e+21}, "seebeck_coefficient_at_that_power_factor_microvolt_per_K": {"300 K": -52, "600 K": -73, "900 K": -83}, "overlap_of_these_bands_eV": 0.37}, "ground_state": {"method": "r²SCAN", "program": "dft", "energy_above_hull_meV_per_atom": 0, "magnetic_order": "none"}, "notes_on_the_results": {"notes": ["The bands are r²SCAN's, corrected by a fit to HSE06's own levels at 38 k-points. Near the edges the fit misses a point that is left out of it by about 8 meV, on average.", "The bands have an overlap of 0.37 eV, against an overlap of 0.35 eV in r²SCAN with spin–orbit coupling. A narrow gap or an overlap can change much with the method, and these results with it.", "Within 0.3 eV of their bottom, the conduction bands have minima at a point near k = (0, 0, 0.46) (2 valleys) and at a point near k = (0.33, 0, 0.29) (12 valleys, 0.26 eV higher). Here k is in the reciprocal axes of the conventional cell. Valleys with a barrier of under 15 meV between them count as one. Where two bands cross, the interpolation can make the crossing look like a valley.", "The sums count the calculated bands' states within 1.2 eV of the band edges, with BoltzTraP2's limit on the Fermi function's argument (fd._FD_XMAX) set to 60. For the second set, our script finds the mean squared velocity at each energy in bins of 0.005 meV, on up to eight randomly shifted k-meshes.", "BoltzTraP2 interpolated the bands from 1,081 k-points that symmetry leaves distinct, and misses further points in and around the overlap by about 2 meV. The crystal's lattice planes lie up to 8.6 Å apart, so each k-point near a band edge was put on a line of 20 across the zone, at right angles to those planes. As a check, the sums were repeated with lines of half as many, and with a Fourier series that is smoother from one line to the next, and on a coarser mesh of the interpolated bands, each time with other random shifts. That changes the given tables of Seebeck coefficients and conductivities by 5% or less, with a coefficient's size taken as at least 86 μV/K and at most 500. Any that it changes by over 5%, or doesn't give, is null, as is an axis's coefficient wherever its conductivity is. So is any mass or power factor that rests on one, or itself changes by over 10%, or whose best doping isn't settled.", "If the real crystal has a gap, even HSE06 may leave it too narrow or closed, since the structure was relaxed without one, which can move the bonds that set it.", "The undoped crystal's own electrons and holes change the coefficient by 10 μV/K or more up to 10²⁰ per cm³ at 300 K, up to 10²¹ at 600 K and up to 10²¹ at 900 K, and the second set's often at heavier doping and lower temperature too. Those values hang on the overlap, and on giving electrons and holes the same relaxation time.", "The undoped values hang on the overlap, and the coefficient above all on the assumption that electrons and holes have the same relaxation time. At 300, 600 and 900 K the two sets disagree even in its sign, so the bands alone don't settle it.", "The highest power factor is sought among the dopings of 10¹⁷ to 10²¹ per cm³ that give the coefficient the carriers' own sign, and leave the Fermi level within 0.5 eV of the overlap. At 600 and 900 K it is still rising at one of those limits. At 300, 600 and 900 K its coefficient is under 100 μV/K in size, so the carriers' own conduction of heat would leave a poor thermoelectric.", "The remaining notes are on the crystal's structure and ground state.", "Spin–orbit coupling takes the ground state's density of states at the Fermi level from 0.12 to 0.09 per eV per atom."]}, "run_times": {"this_property": ["r²SCAN+SOC single point with band energies, 10 runs (6 atoms, 320 k-points): from 8 s (bands at 8 k-points) to 24 s (bands at 125 k-points) on 16 vCPUs (AMD EPYC), summing to 2.5 min.", "Gaussian-process model of a hybrid's correction to the bands, 3 runs: 2 s each on 4 vCPUs, summing to 6 s.", "HSE06+SOC single point with band energies, 2 runs (6 atoms, 48 k-points, light settings): 1.8 min (bands at 12 k-points) and 1.9 min (bands at 18 k-points) on 16 vCPUs (AMD EPYC).", "r²SCAN+SOC single point with band energies, 3 runs (6 atoms, 320 k-points, bands at 166 k-points): 33 to 44 s each on 16 vCPUs (Intel Xeon), summing to 1.8 min.", "BoltzTraP2, band interpolation and Boltzmann transport, 4 runs (6 atoms, 8 bands): from 35 s to 88 s (both of those: 1,081 irreducible k-points) on 4 vCPUs (AMD EPYC), summing to 4.6 min.", "BoltzTraP2, band interpolation and search for valleys (6 atoms, 8 bands, 589 irreducible k-points): 35 s on 4 vCPUs (AMD EPYC).", "Together these used 2.5 vCPU-hours."]}}